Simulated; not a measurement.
{"formula": "La2NiO3F2", "space_group": "Cccm", "property": "electric field gradients and quadrupole couplings", "method": {"name": "r²SCAN+U (U = 2.4 eV on Ni)", "program": "our DFT code", "known_error": "In our tests on 74 crystals, none a known magnet or with a U, 83 quadrupole couplings lay typically 10% from the measured ones, but small ones can be far off, and in four salts with nearly degenerate d orbitals Fe's Mössbauer splittings were mostly 1.6 to 3 times too large."}, "notes": ["The gradients are for atoms at rest. Vzz is the tensor's principal value of largest size. A coupling is the size of eQVzz/h, for the isotope's tabulated quadrupole moment Q (Stone, IAEA, INDC(NDS)-0833, 2021). A site's number counts its element's sites in the structure's order.", "The gradient at Ni is less sure than the known error says. In our repeats of gradients over 0.3 × 10²¹ V/m² that passed our other checks, our DFT code's and VASP's sizes differed by over a quarter at 17 of 48 sites of Ni and 12 of 44 of Ir, against 4% of all others.", "The gradients are those of the magnetic state, whose order, uneven filling of the orbitals or slight distortion can give a site a gradient or an asymmetry that the structure's symmetry forbids. Where it makes a site's atoms differ, the largest is given. An NQR line leaves out the hyperfine field of that order, which would split it.", "The remaining notes are on the crystal's structure and ground state.", "In our tests on oxides of divalent Mn or Ni, the gap in r²SCAN with a U was mostly too narrow, by up to 1.8 eV.", "r²SCAN+U can choose the wrong magnetic order, or give one to a crystal that really has none."], "values": {"sites": {"La": {"Vzz_1e21_V_per_m2": 6.36, "asymmetry": 0.79, "Vzz_axis": "along c", "isotope": "139La", "quadrupole_coupling_size_MHz": 31.7, "highest_NQR_line_MHz": 6.34}, "Ni": {"Vzz_1e21_V_per_m2": 11.0, "asymmetry": 0.02, "isotope": "61Ni", "quadrupole_coupling_size_MHz": 43.2, "highest_NQR_line_MHz": 21.6}, "O1": {"Vzz_1e21_V_per_m2": -0.35, "asymmetry": 0.46, "isotope": "17O", "quadrupole_coupling_size_MHz": 0.218, "highest_NQR_line_MHz": 0.063}, "O2": {"Vzz_1e21_V_per_m2": 6.07, "asymmetry": 0.1, "isotope": "17O", "quadrupole_coupling_size_MHz": 3.76, "highest_NQR_line_MHz": 1.12}, "F": {"Vzz_1e21_V_per_m2": 3.42, "asymmetry": 0.64}}}, "structure": {"cell": {"a": 5.802, "b": 12.98, "c": 5.65}, "sites": [["La", "8l", 0.2153, 0.8912, 0], ["Ni", "4e", 0.25, 0.25, 0], ["O", "4a", 0, 0, 0.25], ["O", "8h", 0, 0.2265, 0.25], ["F", "8l", 0.1381, 0.4094, 0]], "relaxed_in": "r²SCAN+U (U = 2.4 eV on Ni)", "starting_structure": "a calculated one from the Open Quantum Materials Database"}, "ground_state": {"method": "r²SCAN+U", "program": "our DFT code", "energy_above_hull_meV_per_atom": 108, "magnetic_order": "antiferromagnetic"}, "run_times": {"this_property": ["Our DFT code, r²SCAN+U single point with electric field gradients (16 atoms, 200 k-points, spin-polarised): 16 s on 16 vCPUs (AMD EPYC)."]}}